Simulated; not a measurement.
{"formula": "C14H14AgN5O3", "space_group": "P2/c", "property": "orbital make-up of the electronic states", "method": {"name": "r²SCAN+rVV10, with Löwdin's projections of the states", "program": "our DFT code", "known_error": "In our tests on 61 crystals, our DFT code and VASP agreed within 0.05 eV on a centre and 1 point on a share nine times in ten, but another choice of orbitals often changes a share by 10 to 60% of itself, and typically moves a centre by 0.1 eV, or by 0.3 for an early metal's d and 0.7 for a metal's p."}, "notes": ["Our DFT code projects the states on free atoms' orbitals, made orthogonal by Löwdin's method, and our own script averages over energy, so counts and shares are approximate.", "A shell's centre is the mean energy of the middle 80% of its filled states, over all its element's atoms, and its marks are the means around their 10% and 90% points. Its count includes its share of the bonds, so a formally empty shell has one too.", "What a shell has below the lowest energy that is counted, as in the 2s bands of N, O and F, is left out, so its count can be short.", "Energies are from the valence-band top, and states are counted down to −12 eV. A shell may have gaps between its marks, so its centre is a mean and needn't be a level. Weight in a distant band can pull a mark far out, and the centre too.", "The shares of the highest filled and the lowest empty state are means over any states that are degenerate with them. Those within 0.3 eV can differ, since a flatter band nearby can outweigh that state.", "The rest of the states lies in shells that aren't named, such as most elements' outer s, or in no orbital, as between the atoms. Most metals' empty p shells aren't projected on, so their neighbours' counts and shares take in part of that weight.", "The remaining notes are on the crystal's structure and ground state.", "r²SCAN+rVV10 puts Cu's and Ag's filled d levels too high, so such a compound's gap is typically 0.6 to 1.1 eV too narrow, and can close."], "values": {"filled_shells": {"Ag 4d": {"electrons_per_atom": 9.8, "centre_eV": -2.06, "lower_mark_eV": -3.7, "upper_mark_eV": -0.8}, "C 2p": {"electrons_per_atom": 2.8, "centre_eV": -5.62, "lower_mark_eV": -9.8, "upper_mark_eV": -2.2}, "O 2p": {"electrons_per_atom": 4.5, "centre_eV": -3.77, "lower_mark_eV": -8.8, "upper_mark_eV": -1.0}, "N 2p": {"electrons_per_atom": 3.1, "centre_eV": -5.2, "lower_mark_eV": -9.4, "upper_mark_eV": -0.9}, "H 1s": {"electrons_per_atom": 0.7, "centre_eV": -6.12, "lower_mark_eV": -10.0, "upper_mark_eV": -3.8}}, "shares_within_0.3_eV_of_the_valence_band_top_percent": {"Ag 4d": 43, "N 2p": 20, "O 2p": 15, "C 2p": 6, "H 1s": 1, "the rest": 15}, "shares_within_0.3_eV_of_the_conduction_band_bottom_percent": {"C 2p": 80, "N 2p": 14, "H 1s": 3, "the rest": 3}, "shares_of_the_highest_filled_state_percent": {"Ag 4d": 42, "N 2p": 19, "O 2p": 19, "C 2p": 6, "H 1s": 1, "the rest": 14}, "shares_of_the_lowest_empty_state_percent": {"C 2p": 82, "N 2p": 12, "H 1s": 3, "the rest": 3}}, "structure": {"cell": {"a": 6.353, "b": 7.897, "c": 14.896, "beta": 103.48}, "sites": [["Ag", "2e", 0, 0.1823, 0.25], ["C", "4g", 0.078, 0.2303, 0.5859], ["C", "4g", 0.0982, 0.3022, 0.9762], ["C", "4g", 0.1041, 0.2878, 0.0703], ["C", "4g", 0.2207, 0.1444, 0.458], ["C", "4g", 0.2394, 0.1516, 0.5523], ["C", "4g", 0.2692, 0.4055, 0.8466], ["C", "4g", 0.2732, 0.393, 0.9469], ["O", "2f", 0.5, 0.231, 0.25], ["O", "4g", 0.3482, 0.008, 0.7716], ["N", "2f", 0.5, 0.0734, 0.25], ["N", "4g", 0.05, 0.2108, 0.3975], ["N", "4g", 0.4194, 0.4574, 0.0137], ["H", "4g", 0.0918, 0.2351, 0.6597], ["H", "4g", 0.1157, 0.4612, 0.8098], ["H", "4g", 0.2395, 0.3393, 0.1209], ["H", "4g", 0.2814, 0.2794, 0.8177], ["H", "4g", 0.3422, 0.0856, 0.4279], ["H", "4g", 0.3799, 0.0989, 0.5996], ["H", "4g", 0.4006, 0.4847, 0.8356]], "relaxed_in": "r²SCAN+rVV10", "starting_structure": "a measured one from the Crystallography Open Database"}, "ground_state": {"method": "r²SCAN+rVV10", "program": "our DFT code", "energy_above_hull_meV_per_atom": 362, "magnetic_order": "none"}, "notes_on_the_results": {"notes": ["The remaining notes are on the crystal's structure and ground state.", "Its volume ends 6% smaller and its cell's b ends 6% shorter than in the measured structure from which it began. The calculation leaves out thermal and zero-point expansion."]}, "run_times": {"this_property": ["Our DFT code, r²SCAN+rVV10 single point with density of states (74 atoms, 48 k-points, 252-point k-mesh for the density of states): 2.0 min on 16 vCPUs (AMD EPYC)."]}}